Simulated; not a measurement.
{"formula": "Na2CuMnF8", "space_group": "Cmmm", "property": "Bader charges", "method": {"name": "r²SCAN+U (U = 3 eV on Cu and 1.7 eV on Mn), with Bader's analysis of the density", "program": "our DFT code", "known_error": "In our tests on over 100 crystals, our DFT code's and VASP's mean charges of an element differed by 0.01 e in the median, and by about 0.3 e at most, in perchlorates, where our DFT code's match a calculation with all the electrons."}, "notes": ["Sites are numbered by element in the order of the structure's list, and are given only where an element's atoms differ by 0.05 e or more.", "A Bader charge is not an oxidation state: in a salt it's usually smaller, and in an alloy it also counts how the atoms share the space.", "Our own script averages the atoms' charges, and gives any maximum of the density on a bond between two like atoms of a non-metal or metalloid to those atoms.", "The remaining notes are on the crystal's structure and ground state.", "In our tests on five chlorides and bromides, the gap in r²SCAN with a U was up to 1.5 eV too narrow. We have tested no fluoride, whose gap may be several eV too narrow.", "r²SCAN+U can choose the wrong magnetic order, or give one to a crystal that really has none.", "Where Cu is beyond divalent, the gap and the moments can be false: r²SCAN with a U gave both to LaCuO₃, whose films are paramagnetic metals (Wang et al., arXiv:2504.07369, 2025)."], "caution": "The crystal's structure or ground state is in some doubt; see the notes after the results.", "structure": {"cell": {"a": 6.687, "b": 7.078, "c": 6.414}, "sites": [["Na", "4k", 0, 0, 0.247], ["Cu", "2b", 0.5, 0, 0], ["Mn", "2c", 0.5, 0, 0.5], ["F", "4g", 0.2287, 0, 0], ["F", "4h", 0.2312, 0, 0.5], ["F", "8n", 0, 0.3258, 0.2906]], "relaxed_in": "r²SCAN+U (U = 3 eV on Cu and 1.7 eV on Mn)", "starting_structure": "a calculated one from the Alexandria database"}, "values": {"mean_charges_e": {"Na": 0.91, "Cu": 1.45, "Mn": 2.28, "F": -0.69}, "charges_of_unlike_sites_e": {"F1": -0.76, "F2": -0.67, "F3": -0.67}, "mean_basin_volumes_Å3": {"Na": 7.9, "Cu": 10.4, "Mn": 6.2, "F": 14.9}}, "ground_state": {"method": "r²SCAN+U", "program": "our DFT code", "energy_above_hull_meV_per_atom": 35, "magnetic_order": "antiferromagnetic", "kind_of_order_is_decided_in_this_method": false}, "notes_on_the_results": {"notes": ["The remaining notes are on the crystal's structure and ground state.", "The crystal's relaxation began in space group P-1 with 12 atoms in the primitive cell, and ended within 0.03 Å of the higher symmetry of space group Cmmm.", "The magnetic order is undecided, since the lowest states are too close to rank with confidence.", "The gap depends on the order: in r²SCAN+U and on the same k-points, another state, with a net moment of 2.0 μB per formula unit, has a gap that is 0.06 eV narrower."]}, "run_times": {"this_property": ["Our DFT code, r²SCAN+U single point with Bader charges (24 atoms, 128 k-points, spin-polarised): 33 s on 16 vCPUs (AMD EPYC)."]}}